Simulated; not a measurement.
{"formula": "LiUN2", "space_group": "I4_1/amd", "property": "surface energy and band edges", "of": {"face": "(1 0 3)", "termination": "U, with N at 0.36 Å beneath it as cut"}, "method": {"name": "r²SCAN on a slab", "program": "dft", "known_error": "Magnets with a gap are untested, and on ten faces of other crystals ionisation energies were on average 0.8 eV too low in r²SCAN and 0.4 eV off in HSE06, and up to 1.7 and 1.1 too low."}, "notes": ["The slab was started in the crystal's magnetic order, and no other was tried at the face.", "Its f electrons can settle in other orbitals than the crystal's, which isn't checked directly. In our tests that moved a metal's surface energy by about 0.1 J/m², and made an oxide's far too high.", "The band edges are the crystal's own, and leave out the face's states in the gap.", "The moments are sizes, for each element's outermost atoms, however deep those lie. Each is within a sphere whose radius is about 0.4 of its atom's shortest bond, so a change in that bond at the face changes the value by that alone.", "The cut breaks 10.6 U–N (2.24 to 2.30 Å) and 5.3 Li–N (2.24 Å) bonds per nm², besides 7.9 U–U (3.54 Å) contacts, for the two new faces together.", "The slab's atoms weren't shaken in DFT, so any distortion that orders the orbitals at the face may have been missed. In our tests with a U on six faces whose ions have a choice of orbitals, shaking lowered two surface energies, by 12 and 23%.", "The slab is bare and stoichiometric. A learned potential (PET-OMat) chose its cut and starting positions, from which r²SCAN relaxed it, with its middle held. A reconstruction may have been missed.", "The remaining notes are on the crystal's structure and ground state.", "A partly filled 5f shell has several states in r²SCAN, and a calculation can end in one that is up to 0.1 eV per atom above the lowest, with another gap and another ranking of the magnetic orders. In our tests against measurement, r²SCAN bound U₂N₃ too strongly, by 0.12 to 0.15 eV per atom, though it had UN's formation energy right.", "The ground state's moments on uranium are the spins alone, without the orbital moments that spin–orbit coupling brings. The real moments on uranium, and their order, may be quite different, or they may vanish.", "r²SCAN puts the filled 5f levels of uranium too high and the empty ones too low, so the real gap may be much wider than r²SCAN's.", "With spin–orbit coupling a gap in r²SCAN is usually too narrow, so it needn't be nearer the real one than the gap without.", "r²SCAN can choose the wrong magnetic order, or give one to a crystal that really has none."], "values": {"surface_energy_J_per_m2": 1.22, "ionisation_energy_eV": 2.42, "electron_affinity_eV": 1.85, "gap_at_face_eV": 0.39, "empty_surface_states_below_conduction_bottom_eV": 0.18, "tensile_surface_stress_averaged_over_directions_N_per_m": 1.2, "outer_atoms_move_out_from_slab_middle_A": {"U": -0.18}, "moment_within_spheres_of_topmost_atoms_μB": {"U": 1.43}, "their_moment_within_spheres_in_the_crystal_μB": {"U": 0.95}}, "structure": {"origin_choice": 2, "cell": {"a": 4.39, "c": 11.083}, "sites": [["Li", "4a", 0, 0.75, 0.125], ["U", "4b", 0, 0.25, 0.375], ["N", "8e", 0, 0.25, 0.167]], "relaxed_in": "r²SCAN", "starting_structure": "a measured one from the Crystallography Open Database", "slab": {"atoms": 48, "thickness_A": 17.0, "surface_cell": {"a": 4.39, "b": 8.88, "gamma": 104.3}}}, "ground_state": {"method": "r²SCAN", "program": "dft", "energy_above_hull_meV_per_atom": 0, "magnetic_order": "antiferromagnetic"}, "notes_on_the_results": {"notes": ["Relaxing forms new Li–N bonds of 2.14 Å in place of severed ones.", "A calculation of the band edges in HSE06 failed.", "The values leave out spin–orbit coupling, which takes the crystal's gap from 0.56 to 0.28 eV, and can move both band edges.", "Another cut of this face gives 1.08 J/m²."]}, "run_times": {"this_property": ["The learned potential PET-OMat, first guess at the structure, which DFT may not use (8 atoms): 7 s on 4 vCPUs (Intel Xeon).", "The learned potential PET-OMat, screening and relaxations of candidate slabs, 3 runs (at most 96 atoms): from 37 s (1 face) to 3.1 min (12 faces) on 16 vCPUs (AMD EPYC), summing to 4.5 min.", "r²SCAN relaxation in a fixed cell, 8 runs (spin-polarised, cell with vacuum): from 32 s (24 atoms, 36 k-points, 6 steps) to 2.5 min (48 atoms, 18 k-points, 7 steps) on 16 vCPUs (AMD EPYC), summing to 11 min.", "r²SCAN single point, 11 runs (spin-polarised, cell with vacuum): from 18 s (24 atoms, 16 k-points) to 2.4 min (48 atoms, 28 k-points) on 16 vCPUs (AMD EPYC), summing to 11 min.", "r²SCAN single point, 4 runs (spin-polarised): from 16 s (8 atoms, 7×7×7 k-mesh) to 43 s (8 atoms, 441 k-points) on 4 vCPUs (AMD EPYC), summing to 2.3 min.", "r²SCAN single point with band energies, 4 runs (spin-polarised, cell with vacuum): from 49 s (32 atoms, 49 k-points, bands at 39 k-points) to 3.6 min (48 atoms, 28 k-points, bands at 32 k-points) on 16 vCPUs (AMD EPYC), summing to 9.9 min.", "r²SCAN single point with band energies, 2 runs (8 atoms, bands at 1 k-point, spin-polarised): 10 s (75 k-points) and 15 s (243 k-points) on 4 vCPUs (AMD EPYC).", "HSE06 single point with band energies, 2 runs (8 atoms, 75 k-points, bands at 4 k-points, spin-polarised): 69 to 79 s each on 16 vCPUs (AMD EPYC).", "PBEsol+U single point, 2 runs (8 atoms, 32 k-points, spin-polarised): 7 to 8 s each on 4 vCPUs (AMD EPYC).", "PBEsol+U search for the lowest filling of the orbitals (8 atoms, 32 k-points, spin-polarised, light settings): 16 s on 4 vCPUs (AMD EPYC).", "HSE06 single point, 3 runs (spin-polarised, cell with vacuum): from 20 min (24 atoms, 16 k-points) to 78 min (32 atoms, 8 k-points) on 16 vCPUs (AMD EPYC), summing to 2.4 h.", "HSE06 single point, with its SCF unconverged, 2 runs (32 atoms, 8 k-points, spin-polarised, cell with vacuum): 3.6 to 5.3 min each on 16 vCPUs (AMD EPYC).", "Together these used 52 vCPU-hours.", "These runs were for 4 cuts of its faces together."]}}